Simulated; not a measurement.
{"formula": "CrRuRhGa", "space_group": "F-43m", "property": "Bader charges", "method": {"name": "r²SCAN, with Bader's analysis of the density", "program": "our DFT code", "known_error": "In our tests on over 100 crystals, our DFT code's and VASP's mean charges of an element differed by 0.01 e in the median, and by about 0.3 e at most, in perchlorates, where our DFT code's match a calculation with all the electrons."}, "notes": ["A Bader charge is not an oxidation state: in a salt it's usually smaller, and in an alloy it also counts how the atoms share the space.", "Our own script averages the atoms' charges, and gives any maximum of the density on a bond between two like atoms of a non-metal or metalloid to those atoms.", "Electrons between the atoms, as in an electride, count as an atom's unless the density has a maximum there.", "The remaining notes are on the crystal's structure and ground state.", "r²SCAN can give a metal moments that are too large, or that the real one lacks, and can choose the wrong order."], "structure": {"cell": {"a": 5.98}, "sites": [["Cr", "4a", 0, 0, 0], ["Ru", "4c", 0.25, 0.25, 0.25], ["Rh", "4d", 0.75, 0.75, 0.75], ["Ga", "4b", 0.5, 0.5, 0.5]], "relaxed_in": "r²SCAN", "starting_structure": "a calculated one from the Alexandria database"}, "values": {"mean_charges_e": {"Cr": 0.97, "Ru": -0.64, "Rh": -0.8, "Ga": 0.47}, "mean_basin_volumes_Å3": {"Cr": 9.5, "Ru": 16.4, "Rh": 16.5, "Ga": 11.0}}, "ground_state": {"method": "r²SCAN", "program": "our DFT code", "energy_above_hull_meV_per_atom": 0, "magnetic_order": "antiferromagnetic"}, "run_times": {"this_property": ["Our DFT code, r²SCAN single point with Bader charges (16 atoms, 1,024 k-points, spin-polarised): 2.6 min on 16 vCPUs (AMD EPYC)."]}}